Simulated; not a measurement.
{"formula": "LaFe2Ge2", "space_group": "I4/mmm", "property": "relaxed structure and formation energy", "method": {"name": "r²SCAN", "program": "dft", "known_error": "On magnetic metals in our tests, it missed measured formation enthalpies by 0.08 eV per atom and volumes by 2% on average."}, "notes": ["The hull is built from a list of measured and predicted phases of these elements, in the same method. Most of those were relaxed by a learned potential and then loosely by DFT, which in a few left the potential's cell as it was.", "In our tests the cohesive energies of 22 transition metals missed by 0.4 eV per atom on average, and a compound carries its elements' errors in proportion.", "The states at the Fermi level are averaged over about 0.1 eV.", "The formation energy is relative to double hcp La, ferromagnetic bcc Fe and diamond Ge.", "Our list of phases has no other structure of this formula, so none was compared.", "r²SCAN puts the magnetic metals Cr, Fe and Co too low in energy beside many of their compounds, so one that has been made can seem unstable, most of all where that element is among its competing phases. In our tests, the formation energies of CoSb, Co₂P, Zr₂Co, HfCo₂, FeGe, FeSi and Cr₃Si lay about 0.1 to 0.2 eV per atom above measured ones, but those of Pt's alloys with Cr or Fe (CrPt₃, FePt, FePt₃ and Fe₃Pt) lay about as far below.", "r²SCAN can give a metal moments that are too large, or that the real one lacks, and can choose the wrong order."], "structure": {"cell": {"a": 4.085, "c": 10.977}, "sites": [["La", "2a", 0, 0, 0], ["Fe", "4d", 0, 0.5, 0.25], ["Ge", "4e", 0, 0, 0.3788]], "relaxed_in": "r²SCAN", "before_relaxation": {"source": "a calculated one from the Materials Project", "space_group": "I4/mmm", "cell": {"a": 4.081, "c": 10.958}, "sites": [["La", "2a", 0, 0, 0], ["Fe", "4d", 0, 0.5, 0.25], ["Ge", "4e", 0, 0, 0.379]]}}, "values": {"formation_energy_eV_per_atom": -0.44, "energy_above_hull_meV_per_atom": 43, "cohesive_energy_eV_per_atom": 4.64, "band_gap_eV": 0.0, "states_at_fermi_level_per_eV_per_atom": 0.55, "unenhanced_sommerfeld_coefficient_mJ_per_K2_per_mol_of_atoms": 1.3, "density_g_per_cm3": 7.18, "volume_Å3_per_atom": 18.32, "magnetic_order": "ferromagnetic", "kind_of_order_is_decided_in_this_method": true, "net_moment_μB_per_formula_unit": 5.43, "dimensions_of_bonding": 3, "is_polar": false, "nearest_neighbours_Å": {"Fe–Ge": 2.48, "La–Ge": 3.18}, "neighbours": {"La": "8 Ge at 3.18 Å and 8 Fe at 3.42 Å", "Fe": "4 Ge at 2.48 Å, 4 Fe at 2.89 Å and 4 La at 3.42 Å", "Ge": "4 Fe at 2.48 Å, 1 Ge at 2.66 Å and 4 La at 3.18 Å"}, "lowest_mixture_of_other_formulas": [{"formula": "La3Ge5", "space_group": "Fdd2", "share_of_atoms": 0.533, "formation_energy_eV_per_atom": -0.855, "structure_is_from": "the Materials Project"}, {"formula": "Fe9Ge", "space_group": "C2/m", "share_of_atoms": 0.333, "formation_energy_eV_per_atom": -0.05, "structure_is_by_analogy": true}, {"formula": "Fe3Ge", "space_group": "Pm-3m", "share_of_atoms": 0.133, "formation_energy_eV_per_atom": -0.075, "structure_is_from": "the Materials Project"}], "energy_above_that_mixture_meV_per_atom": 43}, "measured": ["Measured: Sommerfeld coefficient 7.2 mJ/(K² mol of atoms) (from the heat capacity).", "Measured: band gap 0 eV (a metal, no gap)."], "notes_on_the_results": {"notes": ["DFT reaches this structure both by itself and after a learned potential has taken the relaxation's first steps. No distortion of lower symmetry was looked for, except any that an order of spins or orbitals brings, so the crystal may be unstable against one.", "The relaxed crystal is itself among the listed phases, one from the Materials Project, and the Materials Project or the COD lists a sample in its space group."]}, "run_times": {"relaxation_and_ground_state": ["r²SCAN single point, 12 runs: from 7 s (5 atoms, 512 k-points, light settings) to 28 s (5 atoms, 512 k-points, spin-polarised, light settings) on 4 vCPUs, summing to 3.3 min.", "r²SCAN single point, 5 runs (spin-polarised): from 12 s (20 atoms, 128 k-points, light settings) to 82 s (10 atoms, 288 k-points, light settings) on 16 vCPUs, summing to 3.0 min.", "r²SCAN relaxation, 3 runs (spin-polarised): from 99 s to 3.5 min (both of those: 10 atoms, 200 k-points, 8 steps) on 16 vCPUs, summing to 8.1 min.", "r²SCAN relaxation, 4 runs (5 atoms): from 7 s (512 k-points, 2 steps) to 22 s (400 k-points, 8 steps) on 4 vCPUs, summing to 69 s.", "r²SCAN single point with band energies (5 atoms, 1,152 k-points, bands at 210 k-points, spin-polarised): 17 s on 16 vCPUs (AMD EPYC).", "Together these used 3.3 vCPU-hours."]}}